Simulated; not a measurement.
{"formula": "Cs3Pb2PaSe6", "space_group": "C2/m", "property": "Bader charges", "method": {"name": "r²SCAN+rVV10, with Bader's analysis of the density", "program": "our DFT code", "known_error": "In our tests on over 100 crystals, our DFT code's and VASP's mean charges of an element differed by 0.01 e in the median, and by about 0.3 e at most, in perchlorates, where our DFT code's match a calculation with all the electrons."}, "notes": ["A Bader charge is not an oxidation state: in a salt it's usually smaller, and in an alloy it also counts how the atoms share the space.", "Our own script averages the atoms' charges, and gives any maximum of the density on a bond between two like atoms of a non-metal or metalloid to those atoms.", "The values leave out spin–orbit coupling.", "The remaining notes are on the crystal's structure and ground state.", "Few compounds of Pa have been made, so a missing competing phase is likelier than usual.", "Without spin–orbit coupling, the gap in r²SCAN+rVV10 of a compound of Pb, Bi or Po can be far wider than the real one, as it is in PbTe and Bi₂Te₃.", "With spin–orbit coupling a gap in r²SCAN+rVV10 is usually too narrow, so it needn't be nearer the real one than the gap without."], "values": {"mean_charges_e": {"Cs": 0.77, "Pb": 0.97, "Pa": 2.17, "Se": -1.07}, "mean_basin_volumes_Å3": {"Cs": 38.3, "Pb": 26.7, "Pa": 20.4, "Se": 37.1}}, "structure": {"cell": {"a": 7.634, "b": 13.149, "c": 8.564, "beta": 106.92}, "sites": [["Cs", "2a", 0, 0, 0], ["Cs", "4g", 0, 0.321, 0], ["Pb", "4h", 0, 0.165, 0.5], ["Pa", "2d", 0, 0.5, 0.5], ["Se", "4i", 0.2624, 0, 0.6961], ["Se", "8j", 0.215, 0.3474, 0.6895]], "relaxed_in": "r²SCAN+rVV10", "starting_structure": "a calculated one from the Alexandria database"}, "ground_state": {"method": "r²SCAN+rVV10", "program": "our DFT code", "energy_above_hull_meV_per_atom": 0, "magnetic_order": "none"}, "run_times": {"this_property": ["Our DFT code, r²SCAN+rVV10 single point with Bader charges (12 atoms, 100 k-points): 11 s on 16 vCPUs (AMD EPYC)."]}}